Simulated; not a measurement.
{"formula": "Cs2RbInO3", "space_group": "C2/m", "property": "spin–orbit splittings at the band edges", "method": {"name": "r²SCAN with spin–orbit coupling", "program": "dft", "known_error": "In our tests on 11 semiconductors with no atom heavier than tellurium, r²SCAN's split-off energies were typically 5% under the measured ones (in Carrier and Wei, arXiv:cond-mat/0403409), while its gaps are usually too narrow, and its spin splittings have had only one test against measurement (Sakano et al., arXiv:1205.3005)."}, "notes": ["The bands, and so the gap, were made self-consistent with spin–orbit coupling, with no atom moved.", "The crystal has an inversion, which with time reversal keeps every level twofold, so no band's spins are split.", "The remaining notes are on the crystal's structure and ground state.", "The gap in r²SCAN+rVV10 is typically 20 to 30% too narrow, by our tests."], "structure": {"cell": {"a": 7.573, "b": 12.217, "c": 7.274, "beta": 101.8}, "sites": [["Cs", "4g", 0, 0.195, 0], ["Cs", "4h", 0, 0.268, 0.5], ["Rb", "4i", 0.3687, 0, 0.1444], ["In", "4i", 0.1718, 0, 0.6534], ["O", "4i", 0.1111, 0, 0.3549], ["O", "8j", 0.1992, 0.3646, 0.2219]], "relaxed_in": "r²SCAN+rVV10", "starting_structure": "a calculated one, made by putting other elements into a structure from the Materials Project or the Crystallography Open Database and relaxing it with the learned potential PET-OMat"}, "values": {"r²SCAN_gap_without_the_coupling_eV": 2.66, "r²SCAN_gap_with_the_coupling_eV": 2.66, "valence_top_at": "Γ", "conduction_bottom_at": "Γ", "valence_spin_splitting_meV": 0, "valence_spin_splitting_coefficient_α_eV_Å": 0, "conduction_spin_splitting_meV": 0, "conduction_spin_splitting_coefficient_α_eV_Å": 0}, "ground_state": {"method": "r²SCAN+rVV10", "program": "dft", "energy_above_hull_meV_per_atom": 2, "magnetic_order": "none"}, "notes_on_the_results": {"notes": ["Without the coupling, neither edge is a threefold level that lies clear of the other bands, so no split-off energy is given."]}, "run_times": {"this_property": ["r²SCAN single point, 2 runs (14 atoms): 6 s (30 k-points) and 19 s (120 k-points) on 4 vCPUs (AMD EPYC).", "r²SCAN single point with band energies (14 atoms, 30 k-points, bands at 78 k-points): 9 s on 16 vCPUs (AMD EPYC).", "r²SCAN single point with band energies (14 atoms, 30 k-points, bands at 5 k-points): 5 s on 4 vCPUs (AMD EPYC).", "r²SCAN+SOC single point with band energies (14 atoms, 30 k-points, with a search for the band edges over many further k-points): 16 s on 16 vCPUs (AMD EPYC).", "Together these used 8.7 vCPU-minutes."]}}